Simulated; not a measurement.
{"title": "A matched pair for the selective deposition of Ru: Ru(EtCp)₂, with SiMe₃(NMe₂) as the inhibitor, on Ru(0001) and on SiO₂", "precursor": "Ru(EtCp)₂ [bis(ethylcyclopentadienyl)ruthenium]", "inhibitor": "SiMe₃(NMe₂) [(dimethylamino)trimethylsilane]", "co-reactant": "H₂ [hydrogen]", "series": ["Selective deposition: each precursor, after SiMe₃(NMe₂) [(dimethylamino)trimethylsilane], on two surfaces. The first is bare Ru(0001), and the second is amorphous SiO₂ with 4.1 OH per nm²", "Selective deposition: Ru(EtCp)₂ [bis(ethylcyclopentadienyl)ruthenium], after each inhibitor, on two surfaces. The first is bare Ru(0001), and the second is amorphous SiO₂ with 4.1 OH per nm²", "Selective deposition: Ru(EtCp)₂ [bis(ethylcyclopentadienyl)ruthenium], after SiMe₃(NMe₂) [(dimethylamino)trimethylsilane], on two surfaces. The first is bare Ru(0001), and the second is each member in turn"], "method": "Plane-wave PAW DFT, on periodic slabs. Learned potentials quenched any glass and proposed the poses and paths, and r²SCAN+rVV10 refined the lowest, so it gives the structures, bond lengths and charges. The other functionals' energies are single points on those structures, with hybrids only where the slab has a gap. A lower pose or path may exist, and only a few sorts of first reaction were searched. On a layer those were up to three sorts at what is left of the surface, and one attack on the inhibitor.", "known_errors": "Such calculations failed our test of whether they predict a measured selectivity. A kinetic rule, which we fixed beforehand, turned their energies into a call of growth on one surface, on the other, or with no selectivity. It was right for 22 of 50 published cases (44%), where always saying “no selectivity” is right for 25. Of the 25 selective cases it got 6 and had 3 backwards, and it called 9 of the other 25 selective. Where all the functionals agreed it was right for 19 of 38. On 24 further cases it got 11, as does that same guess. This tests the slabs, the energies and that rule together, and says nothing of any one energy's accuracy. The simpler comparisons of rates that are given here weren't tested themselves, and neither they nor the methods' agreement should be read as a forecast of whether or where a film grows. Each surface is one small, ideal patch, which is taken to stay as it is. A rate is that of the most reactive site that was found, however scarce, so a face with few such sites can seem as reactive as one with many. Steps, grain boundaries, dirt, later reactions, the precursor's decomposition in the gas and the growth of nuclei are left out, so a ratio of first steps' rates isn't a film's selectivity. This method's transition states missed our check against measurements: r²SCAN+rVV10 put 18 of 19, mostly of small molecules on silicon and metals, lower against the gas than experiments do, and was off by 0.38 eV on average (76% of their mean size, or 3.7 decades in a rate at 250 °C), and rev-vdW-DF2 by 0.30 eV (59%). A second check judged r²SCAN+rVV10's mean errors by pass marks that we fixed beforehand. Its measurements are mostly of small molecules, and its desorptions mostly of weakly bound ones, near 200 K. The 55 free-energy barriers to desorption from metals were 22% off, mostly too high, which passes, but is no better than guessing one value for all (rev-vdW-DF2 was 30% off, mostly too low, and misses). Without Au and Ag r²SCAN+rVV10's error is 32%, which would miss. The 31 on bare oxides and graphite were 18% off, which passes (rev-vdW-DF2 was 29% off, and misses). The 20 prefactors of desorption were 1.5 decades off, mostly too high, which only just passes, but is no better than guessing one value for all. The 16 free-energy barriers to a first reaction on metals were 26% off, mostly too low, which misses (rev-vdW-DF2 was 26% off, mostly too low, and misses). The 14 free-energy barriers to a layer's decomposition on metals were 51% off, mostly too high, which misses, and is no better than guessing one value for all (rev-vdW-DF2 was 50% off, and misses). The worst was four times too high, in a perfect layer that left its fragments no free site, and 3 more layers gave no value. The 10 chances that a precursor reacts at a collision were 4.2 decades off, too high in 8, which misses, and is no better than guessing one value for all (rev-vdW-DF2 was 4.0 decades off, too high in 8, and misses). About half of those references are our estimates from the dose that saturates a face, whereas the calculation is for its best site. The 12 chances that H₂ or CH₄ reacts at a collision with a metal were 1.6 decades off, too high in 12, which passes (rev-vdW-DF2 was 1.0 decades off, too high in 10, and passes). The 43 full layers' densities were 27% off, which misses. On metals the outcome was right for 42 of 43 molecules that react on heating, and 18 of 27 that leave whole, which misses. Another 5 of its slowest cases hadn't ended. No rate was checked for a precursor of Mo, Ru or Hf, on a native oxide, or for any precursor on a layer. The SiO₂ slab isn't in its lowest form. The values here count from the slab as it was prepared, unless they say otherwise.", "definitions": "Energies are electronic ones, in eV, with no zero-point term. A binding energy, a top and a reaction energy count from the surface and the molecule apart, and are negative where they lie lower. A reaction's top is its highest saddle, or what stands in for one, and its products may lie higher still. Its barrier is that top above the whole molecule's bound state, as it's given. No barrier was searched between that state and the gas or a path's start, so the desorption barrier is taken as the binding's size. A reaction's values are those of the site where its path was followed, and its product may lie lower at another. A table of the fastest reaction's rates takes each method's own fastest at each temperature. But on a layer each reaction's way in from the gas was followed too, and gives the top where it's the harder step. A layer's loss counts from the intact layer, with any co-reactant apart. It's that of one of the better-held molecules, so a weaker one may go sooner, and the last ones later. A method that has no value for it is given r²SCAN+rVV10's in the fates. Those and the uptakes are a freshly dosed layer's, before any co-reactant. A star marks what is bound to the surface, and ·H a molecule or ligand that has taken up a hydrogen.", "rates": {"about": "Rates are by transition-state theory, from each named method's energies on r²SCAN+rVV10's structures, with a value for each temperature. The spread is the range of the methods' logarithms. rev-vdW-DF2 and optB88-vdW are close kin, so their agreement shows little. Gases are ideal, with their translation, rigid rotation, symmetry number and spin. Calculated vibrations are r²SCAN+rVV10's harmonic ones, of the whole molecule and of the surface's light atoms that it engages. A small imaginary one counts as real, and any under 50 cm⁻¹ is raised to that. Estimated vibrations come from a rule of ours, which turns a gas's rigid motions into soft vibrations and is fitted to calculated ones, so their prefactors are only typical ones. On 919 calculated states, most of them outside that fit, it misses the free energy's thermal part by 12% on average (about 13-fold in a rate at 280 °C), and by far more with bulky ligands, so it's shifted to match a like calculated state where there is one. For a bulky precursor that is bonded or reacting on an insulator's layer, that shift instead comes from fits of ours to how tightly its structure is held, made on about 4,000 calculated states. With each face left out in turn, they miss those states' thermal part by 5% on average (about threefold in a rate at 250 °C). They're less sure in the most crowded states, and at a top that is no saddle. On a conductor's layer the same fits are used, and are less sure, since they were made on insulators. They're corrected there by half of their mean miss on the clean face, for that precursor or else for others. Every site is taken to cover 0.2 nm², to match the calculated one, to ignore its neighbours and to trap each molecule that strikes it while it's empty. Desorption follows from that by detailed balance. “At once” marks a constant over kT/h, about 10¹³ s⁻¹, where this theory fails and no spread is given. A reaction's rate is how fast an unreacted site is converted for good, if that were its only reaction. A product can fall back until its by-product leaves, or until a further step uses it up, which is assumed to take a second. Only the time that a site spends unreacted is counted, so a rate can exceed that step's. A layer's group that leaves as a molecule counts as lost only once it's in the gas. An H atom that splits off an arriving molecule on a metal is assumed not to return. The rate includes the wait for a molecule, so it can't exceed the collisions, and methods that all reach that limit may still differ on the barrier. Tunnelling, other conformers and a weakly bound molecule's free gliding are left out, so the spread isn't the whole error. These are single steps on an ideal face, and not rates of growth.", "celsius": [150, 250, 350], "pressures_Pa": {"precursor": 10, "inhibitor": 100, "co-reactant": 100}}, "surfaces": {"Ru(0001)": {"is": "bare Ru(0001)", "work_function_eV": {"r²SCAN+rVV10": 5.15}}, "SiO₂": {"is": "amorphous SiO₂ with 4.1 OH per nm²", "note": "This is one patch of 1.5 nm² of one glass, whose sites differ from each other and from other patches'. It has strained small rings, and hollows about 5 Å deep.", "slab's_band_edges_from_the_vacuum_eV": {"r²SCAN+rVV10": {"highest_filled": -8.15, "lowest_empty": -1.93}, "HSE06-D3(BJ)": {"highest_filled": -9.09, "lowest_empty": -1.75}}}}, "precursor_on_the_clean_surfaces": {"Ru(0001)": {"cell": "1.01 nm², 64 atoms before the gas, 3×3 k-points and 510 eV", "doubts": ["Some of these results are doubtful; see the notes after them."], "whole_molecule": {"held_by": "3 bonds between its Ru and the face's Ru and 5 bonds between its C and the face's Ru", "shortest_distances_Å": {"its Ru to the face's Ru": 2.56, "its C to the face's Ru": 2.14}, "its_most_stretched_bond": "Ru–C, by 114%", "bader_charge_of_the_bound_molecule_e": -0.38, "binding_energy_eV": {"r²SCAN+rVV10": -3.15, "rev-vdW-DF2": -2.7, "optB88-vdW": -2.62, "spread": "0.53 eV (17%)"}, "vibrations": "calculated", "desorption": {"log10_prefactor_per_second_at_250_C": 18.1, "log10_rate_constant_per_second": {"r²SCAN+rVV10": [-20.3, -13.0, -8.0], "rev-vdW-DF2": [-15.0, -8.6, -4.3], "optB88-vdW": [-14.0, -7.9, -3.7], "spread": [6.3, 5.1, 4.3]}}}, "fastest_reaction_by_r²SCAN+rVV10_at_250_C": {"equation": "Ru(EtCp)₂ → C₁₄H₁₇Ru* + H*, by C–H scission", "doubts": ["Its top is the highest structure on the lowest way through all that DFT's search calculated, and may be no true saddle.", "Some of these results are doubtful; see the notes after them."], "sort": "scission of one of its C–H bonds", "lengths_at_its_top_Å": {"C–H, parting": 1.44}, "bader_charge_of_the_gas's_atoms_at_its_end_e": -0.59, "barrier_eV": {"r²SCAN+rVV10": 0.21, "rev-vdW-DF2": 0.18, "optB88-vdW": 0.22, "spread": "0.04 eV (19%)"}, "reaction_energy_eV": {"r²SCAN+rVV10": -3.94, "rev-vdW-DF2": -3.44, "optB88-vdW": -3.31, "spread": "0.63 eV (16%)"}, "vibrations": "calculated", "log10_prefactor_per_second_at_250_C": 13.0, "notes_on_the_results": {"doubts": ["An approximate top stands in for its transition state, so its rate is rough.", "On its path the molecule comes near its periodic image, so the values include that contact."]}}, "log10_rate_of_the_fastest_reaction_per_site_per_second": {"r²SCAN+rVV10": [4.2, 4.1, 4.1], "rev-vdW-DF2": [4.2, 4.1, 4.1], "optB88-vdW": [4.2, 4.1, 4.1], "spread": [0.0, 0.0, 0.0]}, "other_reactions": [{"equation": "Ru(EtCp)₂ → Ru(EtCp)* + EtCp*", "no_result": "DFT followed it, but its top, its product or its rate was unsound, so its values are left out. As calculated it wasn't clearly faster than those that are given, though it might be."}], "notes_on_the_results": {"doubts": ["The bound molecule comes within 2.3 Å of its periodic image, so its energy includes that contact.", "The bound molecule has a bond far longer than in the gas (Ru–C, by 114%), so it's only loosely called whole. Its binding, and the barriers that count from it, are those of a molecule that has already opened or partly come apart."]}}, "SiO₂": "It isn't given here."}, "inhibitor_on_the_clean_surfaces": {"Ru(0001)": {"cell": "1.01 nm², 64 atoms before the gas, 3×3 k-points and 510 eV", "whole_molecule": {"held_by": "1 bond between its N and the face's Ru", "shortest_distances_Å": {"its N to the face's Ru": 2.35}, "its_most_stretched_bond": "Si–N, by 5%", "bader_charge_of_the_bound_molecule_e": 0.03, "binding_energy_eV": {"r²SCAN+rVV10": -1.45, "rev-vdW-DF2": -1.1, "optB88-vdW": -1.15, "spread": "0.35 eV (24%)"}, "vibrations": "calculated", "desorption": {"log10_prefactor_per_second_at_250_C": 18.7, "log10_rate_constant_per_second": {"r²SCAN+rVV10": [1.7, 5.0, 7.2], "rev-vdW-DF2": [5.9, 8.4, 10.0], "optB88-vdW": [5.3, 7.9, 9.6], "spread": [4.2, 3.4, 2.8]}}}, "fastest_reaction_by_r²SCAN+rVV10_at_250_C": {"equation": "SiMe₃(NMe₂) → C₅H₁₄NSi* + H*, by C–H scission", "doubts": ["Some of these results are doubtful; see the notes after them."], "sort": "scission of one of its C–H bonds", "lengths_at_its_top_Å": {"C–H, parting": 1.45}, "bader_charge_of_the_gas's_atoms_at_its_end_e": -0.6, "barrier_eV": {"r²SCAN+rVV10": 0.3, "rev-vdW-DF2": 0.34, "optB88-vdW": 0.47, "spread": "0.17 eV (57%)"}, "top_eV": {"r²SCAN+rVV10": -1.16, "rev-vdW-DF2": -0.77, "optB88-vdW": -0.69, "spread": "0.47 eV (41%)"}, "reaction_energy_eV": {"r²SCAN+rVV10": -2.25, "rev-vdW-DF2": -1.81, "optB88-vdW": -1.68, "spread": "0.57 eV (25%)"}, "vibrations": "calculated", "log10_prefactor_per_second_at_250_C": 12.0, "notes_on_the_results": {"doubts": ["Its reaction energy is that of a lower form of the product, to which no way was calculated."]}}, "log10_rate_of_the_fastest_reaction_per_site_per_second": {"r²SCAN+rVV10": [5.4, 5.3, 5.3], "rev-vdW-DF2": [5.4, 5.3, 5.1], "optB88-vdW": [5.4, 5.2, 4.7], "spread": [0.0, 0.1, 0.6]}, "other_reactions": [{"equation": "SiMe₃(NMe₂) → SiMe₃* + NMe₂*", "doubts": ["Some of these results are doubtful; see the notes after them."], "r²SCAN+rVV10": {"reaction_energy_eV": -2.14}, "notes_on_the_results": {"doubts": ["No path was found.", "On its path the molecule comes near its periodic image, so the values include that contact.", "Its reaction energy is that of a lower form of the product, to which no way was calculated."]}}]}, "SiO₂": {"cell": "1.45 nm², 101 atoms before the gas, 1×1 k-points and 540 eV", "whole_molecule": {"held_by": "1 hydrogen bond between its N and the face's H", "shortest_distances_Å": {"its N to the face's H": 1.61}, "its_most_stretched_bond": "Si–N, by 3%", "bader_charge_of_the_bound_molecule_e": 0.12, "binding_energy_eV": {"r²SCAN+rVV10": -1.08, "rev-vdW-DF2": -1.06, "optB88-vdW": -1.3, "HSE06-D3(BJ)": -1.18, "ωB97M-V": -1.06, "spread": "0.24 eV (22%)"}, "vibrations": "calculated", "desorption": {"log10_prefactor_per_second_at_250_C": 18.4, "log10_rate_constant_per_second": {"r²SCAN+rVV10": [6.5, 8.8, 10.3], "rev-vdW-DF2": [6.8, 9.0, 10.5], "optB88-vdW": [4.0, 6.7, 8.6], "HSE06-D3(BJ)": [5.4, 7.9, 9.6], "ωB97M-V": [6.9, 9.1, 10.6], "spread": [2.9, 2.4, 2.0]}}}, "fastest_reaction_by_r²SCAN+rVV10_at_250_C": {"equation": "O–H* + SiMe₃(NMe₂) → O–SiMe₃* + HNMe₂", "doubts": ["Some of these results are doubtful; see the notes after them."], "sort": "exchange of its NMe₂ with the face's O–H", "lengths_at_its_top_Å": {"O–H, parting": 2.16, "H–N, forming": 1.02, "Si–O, forming": 1.93}, "barrier_eV": {"r²SCAN+rVV10": 0.45, "rev-vdW-DF2": 0.48, "optB88-vdW": 0.43, "HSE06-D3(BJ)": 0.54, "ωB97M-V": 0.38, "spread": "0.16 eV (36%)"}, "top_eV": {"r²SCAN+rVV10": -0.64, "rev-vdW-DF2": -0.59, "optB88-vdW": -0.87, "HSE06-D3(BJ)": -0.64, "ωB97M-V": -0.68, "spread": "0.28 eV (44%)"}, "reaction_energy_with_the_by_product_in_the_gas_eV": {"r²SCAN+rVV10": -0.99, "rev-vdW-DF2": -0.92, "optB88-vdW": -1.02, "HSE06-D3(BJ)": -1.01, "ωB97M-V": -1.0, "spread": "0.10 eV (10%)"}, "desorption_barrier_of_the_by_product_eV": {"r²SCAN+rVV10": 0.51, "rev-vdW-DF2": 0.47, "optB88-vdW": 0.66, "HSE06-D3(BJ)": 0.54, "ωB97M-V": 0.54, "spread": "0.19 eV (37%)"}, "vibrations": "calculated", "log10_prefactor_per_second_at_250_C": 12.1, "notes_on_the_results": {"doubts": ["An approximate top stands in for its transition state, so its rate is rough.", "Its top is a saddle that a separate search of ours found, and wasn't converged again here."]}}, "log10_rate_of_the_fastest_reaction_per_site_per_second": {"r²SCAN+rVV10": [4.4, 3.3, 2.6], "rev-vdW-DF2": [3.8, 2.8, 2.2], "optB88-vdW": [5.2, 5.1, 4.4], "HSE06-D3(BJ)": [4.1, 3.3, 2.6], "ωB97M-V": [4.8, 3.7, 2.9], "spread": [1.4, 2.3, 2.2]}}}, "inhibitor_layers": {"Ru(0001)": {"form": "a layer of SiC₅H₁₄N from SiMe₃(NMe₂), held by C–Ru and N–Ru bonds (SiMe₃(NMe₂) → SiC₅H₁₄N* + ½ H₂)", "molecules_in_the_cell": 3, "molecules_per_nm2": 1.9, "height_Å": 5.4, "bonds_to_the_face": {"C–Ru": {"for_each_molecule": 3.0, "mean_Å": 2.33}, "N–Ru": {"for_each_molecule": 1.0, "mean_Å": 2.34}}, "share_of_the_face_hidden_from_above": 0.8, "widest_opening_from_above_Å": 1.8, "widest_opening_with_one_missing_Å": 7.6, "energy_of_adding_the_first_eV": {"r²SCAN+rVV10": -1.65, "rev-vdW-DF2": -1.35, "optB88-vdW": -1.29, "spread": "0.36 eV (22%)"}, "loss_by_heat": {"equation": "C₅H₁₄NSi* → CH₂* + C₄H₁₂NSi*", "doubts": ["Only the scission of one of each molecule's Si–C bonds was searched. Its other bonds may part far sooner.", "Some of these results are doubtful; see the notes after them."], "top_eV": {"r²SCAN+rVV10": 0.25, "rev-vdW-DF2": 0.23, "optB88-vdW": 0.3, "spread": "0.07 eV (28%)"}, "reaction_energy_eV": {"r²SCAN+rVV10": -0.73, "rev-vdW-DF2": -0.68, "optB88-vdW": -0.59, "spread": "0.14 eV (19%)"}, "vibrations": "calculated and estimated", "log10_rate_of_crossing_its_top_per_molecule_per_second": {"r²SCAN+rVV10": [10.1, 10.6, 11.0], "rev-vdW-DF2": [10.3, 10.8, 11.1], "optB88-vdW": [9.4, 10.1, 10.5], "spread": [0.9, 0.7, 0.6]}, "notes_on_the_results": {"doubts": ["By r²SCAN+rVV10 at 250 °C its product mostly falls back, so its rate of crossing is an upper limit on its decomposing by this path.", "Another proposed path, which might be lower, came to nothing in DFT.", "In C₅H₁₄NSi* → CH₂* + C₄H₁₂NSi* nothing was followed to the gas. Its products were reached by no joined path, and may still lie far above their lowest places. So the molecule may decompose nearly as fast as it crosses that top.", "Its reaction energy is that of a lower form of the product, to which no way was calculated."]}}, "loss_by_H₂": {"equation": "C₅H₁₄NSi* + H₂ → SiMe₃(NMe₂) + H*", "doubts": ["Some of these results are doubtful; see the notes after them."], "top_eV": {"r²SCAN+rVV10": -0.13, "rev-vdW-DF2": 0.01, "optB88-vdW": 0.06, "spread": "0.19 eV (146%)"}, "reaction_energy_with_the_by_product_in_the_gas_eV": {"r²SCAN+rVV10": 0.61, "rev-vdW-DF2": 0.45, "optB88-vdW": 0.54, "spread": "0.16 eV (26%)"}, "vibrations": "calculated", "log10_rate_per_molecule_per_second": {"r²SCAN+rVV10": [-1.6, 2.5, 4.5], "rev-vdW-DF2": [1.6, 3.6, 3.9], "optB88-vdW": [2.0, 3.4, 3.5], "spread": [3.6, 1.1, 1.0]}, "notes_on_the_results": {"doubts": ["Its path passes through a minimum at -1.14 eV in r²SCAN+rVV10, and its rate includes the wait there, with another state's vibrations standing in for that minimum's.", "This is of H₂'s binding. The face has rearranged under the bound molecule, in that 2 of its Ru–C and 1 of its Ru–H bonds parted. The binding includes that, and no barrier to it was searched for.", "This is of H₂'s binding. The bound molecule has a bond far longer than in the gas (H–H, by 31%), so it's only loosely called whole.", "The layer is crowded, in that its weakest molecule gains 0.4 eV less than a lone one in r²SCAN+rVV10. Any one molecule's loss can relieve that, so a fast loss may only thin the layer."]}}}, "SiO₂": {"form": "a layer of SiC₃H₉ from SiMe₃(NMe₂), held by Si–O bonds, in place of some of the face's H (SiMe₃(NMe₂) + H* → SiC₃H₉* + C₂H₇N)", "molecules_in_the_cell": 4, "molecules_per_nm2": 2.8, "height_Å": 3.1, "bonds_to_the_face": {"Si–O": {"for_each_molecule": 1.0, "mean_Å": 1.67}}, "share_of_the_face_hidden_from_above": 0.79, "widest_opening_from_above_Å": 3.2, "widest_opening_with_one_missing_Å": 5.1, "face's_protons_left_in_the_cell": {"O–H": 2}, "energy_of_adding_the_first_eV": {"r²SCAN+rVV10": -1.06, "rev-vdW-DF2": -0.97, "optB88-vdW": -1.11, "HSE06-D3(BJ)": -1.12, "ωB97M-V": -1.06, "spread": "0.15 eV (14%)"}, "loss_by_heat": {"equation": "C₃H₉OSi* + H* → C₃H₁₀OSi", "doubts": ["Some of these results are doubtful; see the notes after them."], "top_eV": {"r²SCAN+rVV10": 1.49, "rev-vdW-DF2": 1.39, "optB88-vdW": 1.46, "HSE06-D3(BJ)": 1.59, "ωB97M-V": 1.52, "spread": "0.20 eV (13%)"}, "reaction_energy_with_the_by_product_in_the_gas_eV": {"r²SCAN+rVV10": 2.16, "rev-vdW-DF2": 1.95, "optB88-vdW": 2.21, "HSE06-D3(BJ)": 2.31, "ωB97M-V": 2.17, "spread": "0.36 eV (17%)"}, "vibrations": "calculated and estimated", "log10_rate_per_molecule_per_second": {"r²SCAN+rVV10": [-5.6, -1.4, 1.1], "rev-vdW-DF2": [-3.7, -0.4, 1.9], "optB88-vdW": [-6.0, -1.5, 1.2], "HSE06-D3(BJ)": [-7.2, -2.5, 0.2], "ωB97M-V": [-5.7, -1.7, 0.8], "spread": [3.5, 2.1, 1.7]}, "notes_on_the_results": {"doubts": ["Its top has no imaginary vibration among the atoms that were moved, so it's very flat, or needs more of the face to move.", "A path with a saddle 0.28 eV lower was passed over, for its poorer product or its other stages.", "The step C₃H₉OSi* + H* → C₃H₁₀OSi uses up a cell's 2 remaining acidic H, so by itself it can take at most 2 of its 4 molecules, and only thins the layer.", "The layer is crowded, in that its weakest molecule gains 0.4 eV less than a lone one in r²SCAN+rVV10. Any one molecule's loss can relieve that, so a fast loss may only thin the layer."]}}, "loss_by_H₂": {"equation": "C₃H₉Si* + H₂ → C₃H₁₀Si + H*", "doubts": ["Some of these results are doubtful; see the notes after them."], "top_eV": {"r²SCAN+rVV10": 2.46, "rev-vdW-DF2": 2.38, "optB88-vdW": 2.44, "HSE06-D3(BJ)": 2.45, "ωB97M-V": 2.59, "spread": "0.21 eV (9%)"}, "reaction_energy_with_the_by_product_in_the_gas_eV": {"rev-vdW-DF2": 1.13, "optB88-vdW": 1.4, "HSE06-D3(BJ)": 1.21, "ωB97M-V": 1.29}, "vibrations": "calculated", "log10_rate_per_molecule_per_second": {"rev-vdW-DF2": [-24.9, -19.4, -15.7], "optB88-vdW": [-25.6, -20.0, -16.1], "HSE06-D3(BJ)": [-25.7, -16.2], "ωB97M-V": [-27.4, -21.4, -17.4]}, "notes_on_the_results": {"doubts": ["The layer is crowded, in that its weakest molecule gains 0.4 eV less than a lone one in r²SCAN+rVV10. Any one molecule's loss can relieve that, so a fast loss may only thin the layer."]}}}}, "precursor_on_a_full_layer": {"Ru(0001)": {"note": "These take the layer as given, though r²SCAN+rVV10 doesn't show it to stay at 150 or 250 or 350 °C.", "cell": "1.57 nm², with 163 atoms in the slab and its layer, 2×2 k-points and a cutoff of 510 eV", "not_searched": ["The clean face's reaction Ru(EtCp)₂ → Ru(EtCp)* + EtCp* wasn't searched here."], "whole_molecule": {"held_by": "no bond or hydrogen bond, going by distances", "shortest_distances_Å": {"its H to an inhibitor's H": 2.06}, "height_of_its_Ru_above_the_undisturbed_layer's_highest_heavy_atom_Å": 2.9, "bader_charge_of_the_bound_molecule_e": -0.01, "binding_energy_eV": {"r²SCAN+rVV10": -0.63, "rev-vdW-DF2": -0.56, "optB88-vdW": -0.82, "spread": "0.26 eV (41%)"}, "vibrations": "estimated", "desorption": {"log10_rate_constant_per_second": {"r²SCAN+rVV10": [12.0, "at once", "at once"], "rev-vdW-DF2": [12.8, "at once", "at once"], "optB88-vdW": [9.8, 11.4, 12.5], "spread": [3.0, null, null]}}}, "fastest_reaction_by_r²SCAN+rVV10_at_250_C": {"equation": "Ru(EtCp)₂ → C₁₄H₁₇Ru* + H*, by C–H scission", "doubts": ["Some of these results are doubtful; see the notes after them."], "sort": "scission of one of its C–H bonds", "lengths_at_its_top_Å": {"C–H, parting": 1.51}, "barrier_eV": {"r²SCAN+rVV10": 0.75, "rev-vdW-DF2": 0.95, "optB88-vdW": 0.91, "spread": "0.20 eV (27%)"}, "reaction_energy_eV": {"r²SCAN+rVV10": -0.47, "rev-vdW-DF2": -0.14, "optB88-vdW": -0.47, "spread": "0.33 eV (70%)"}, "vibrations": "estimated", "log10_prefactor_per_second_at_250_C": 12.6, "notes_on_the_results": {"doubts": ["By r²SCAN+rVV10 at 250 °C its H could return within a second, so its rate holds only if that H is carried off.", "The search moved inhibitors by up to 2.6 Å across the face, and the energies include that. No barrier to those moves was calculated, so the layer may block more than this shows."]}}, "log10_rate_of_the_fastest_reaction_per_site_per_second": {"r²SCAN+rVV10": [-1.5, -1.6, -1.6], "rev-vdW-DF2": [-4.8, -4.3, -3.8], "optB88-vdW": [-1.3, -1.4, -1.4], "spread": [3.5, 2.9, 2.4]}}, "SiO₂": {"note": "These take the layer as given, though r²SCAN+rVV10 doesn't show it to stay at 350 °C.", "cell": "1.45 nm², with 149 atoms in the slab and its layer, 1×1 k-points and a cutoff of 540 eV", "whole_molecule": {"held_by": "no bond or hydrogen bond, going by distances", "shortest_distances_Å": {"its H to the face's O": 2.41}, "height_of_its_Ru_above_the_undisturbed_layer's_highest_heavy_atom_Å": 1.5, "bader_charge_of_the_bound_molecule_e": 0.0, "binding_energy_eV": {"r²SCAN+rVV10": -0.65, "rev-vdW-DF2": -0.56, "optB88-vdW": -0.87, "HSE06-D3(BJ)": -0.69, "ωB97M-V": -0.78, "spread": "0.31 eV (48%)"}, "vibrations": "estimated", "desorption": {"log10_rate_constant_per_second": {"r²SCAN+rVV10": [11.8, "at once", "at once"], "rev-vdW-DF2": [12.9, "at once", "at once"], "optB88-vdW": [9.2, 11.0, 12.1], "HSE06-D3(BJ)": [11.3, 12.6, "at once"], "ωB97M-V": [10.3, 11.8, 12.8], "spread": [3.7, null, null]}}}, "fastest_reaction_by_r²SCAN+rVV10_at_250_C": {"equation": "O–H* + Ru(EtCp)₂ → O–Ru(EtCp)* + EtCpH", "doubts": ["Its way in between the inhibitors wasn't followed all the way from the gas, and may have a higher point.", "Some of these results are doubtful; see the notes after them."], "sort": "exchange of its EtCp with the face's O–H", "lengths_at_its_top_Å": {"O–H, parting": 1.3, "H–C, forming": 1.3, "Ru–O, forming": 2.26}, "barrier_eV": {"r²SCAN+rVV10": 4.13, "rev-vdW-DF2": 4.23, "optB88-vdW": 4.07, "HSE06-D3(BJ)": 4.47, "ωB97M-V": 4.28, "spread": "0.40 eV (10%)"}, "vibrations": "estimated", "log10_prefactor_per_second_at_250_C": 11.6, "notes_on_the_results": {"doubts": ["Its saddle wasn't followed down to the reactants and the products."]}}, "log10_rate_of_the_fastest_reaction_per_site_per_second": {"r²SCAN+rVV10": [-43.8, -36.0, -30.6], "rev-vdW-DF2": [-46.2, -37.9, -32.2], "optB88-vdW": [-40.5, -33.3, -28.3], "HSE06-D3(BJ)": [-47.3, -38.8, -33.0], "ωB97M-V": [-44.1, -36.2, -30.8], "spread": [6.8, 5.5, 4.7]}}}, "precursor_on_a_layer_with_one_molecule_missing": {"Ru(0001)": {"note": "These take the layer as given, though r²SCAN+rVV10 doesn't show it to stay at 150 or 250 or 350 °C.", "cell": "1.57 nm², with 142 atoms in the slab and its layer, 2×2 k-points and a cutoff of 510 eV", "not_searched": ["No further reaction was searched, since in the learned potential the precursor reacts freely with the face itself."], "whole_molecule": {"held_by": "bonding of its Ru to the face's Ru, bonding of its H to the face's Ru and bonding of its C to the face's Ru", "shortest_distances_Å": {"its H to the face's Ru": 1.79, "its Ru to the face's Ru": 2.47}, "height_of_its_Ru_above_the_undisturbed_layer's_highest_heavy_atom_Å": -2.6, "bader_charge_of_the_bound_molecule_e": -0.33, "binding_energy_eV": {"r²SCAN+rVV10": -0.91, "rev-vdW-DF2": -0.58, "optB88-vdW": -0.83, "spread": "0.33 eV (36%)"}, "vibrations": "estimated", "desorption": {"log10_prefactor_per_second_at_250_C": 18.0, "log10_rate_constant_per_second": {"r²SCAN+rVV10": [6.7, 8.9, 10.3], "rev-vdW-DF2": [10.6, 12.0, 13.0], "optB88-vdW": [7.6, 9.6, 10.9], "spread": [3.9, 3.1, 2.7]}}}, "fastest_reaction_by_r²SCAN+rVV10_at_250_C": {"equation": "Ru(EtCp)₂ → C₁₄H₁₇Ru* + H*, by C–H scission", "doubts": ["Some of these results are doubtful; see the notes after them."], "sort": "scission of one of its C–H bonds", "lengths_at_its_top_Å": {"C–H, parting": 1.4}, "barrier_eV": "Its top lies below the bound state that is given.", "top_eV": {"r²SCAN+rVV10": -1.06, "rev-vdW-DF2": -0.71, "optB88-vdW": -0.91, "spread": "0.35 eV (33%)"}, "reaction_energy_eV": {"r²SCAN+rVV10": -1.36, "rev-vdW-DF2": -0.99, "optB88-vdW": -1.31, "spread": "0.37 eV (27%)"}, "vibrations": "estimated", "notes_on_the_results": {"doubts": ["By r²SCAN+rVV10 at 250 °C its H could return within a second, so its rate holds only if that H is carried off.", "Its saddle wasn't followed down to the reactants and the products."]}}, "log10_rate_of_the_fastest_reaction_per_site_per_second": {"r²SCAN+rVV10": [4.2, 4.1, 4.1], "rev-vdW-DF2": [4.2, 4.1, 4.1], "optB88-vdW": [4.2, 4.1, 4.1], "spread": [0.0, 0.0, 0.0]}}, "SiO₂": {"note": "These take the layer as given, though r²SCAN+rVV10 doesn't show it to stay at 350 °C.", "cell": "1.45 nm², with 137 atoms in the slab and its layer, 1×1 k-points and a cutoff of 540 eV", "whole_molecule": {"held_by": "no bond or hydrogen bond, going by distances", "shortest_distances_Å": {"its Ru to an inhibitor's H": 3.1}, "height_of_its_Ru_above_the_undisturbed_layer's_highest_heavy_atom_Å": 1.3, "bader_charge_of_the_bound_molecule_e": 0.01, "binding_energy_eV": {"r²SCAN+rVV10": -0.76, "rev-vdW-DF2": -0.68, "optB88-vdW": -1.03, "HSE06-D3(BJ)": -0.84, "ωB97M-V": -0.88, "spread": "0.35 eV (46%)"}, "vibrations": "estimated", "desorption": {"log10_prefactor_per_second_at_250_C": 18.2, "log10_rate_constant_per_second": {"r²SCAN+rVV10": [10.5, 12.0, 13.0], "rev-vdW-DF2": [11.4, 12.8, "at once"], "optB88-vdW": [7.3, 9.4, 10.8], "HSE06-D3(BJ)": [9.5, 11.2, 12.3], "ωB97M-V": [9.0, 10.8, 12.0], "spread": [4.1, 3.4, null]}}}, "fastest_reaction_by_r²SCAN+rVV10_at_250_C": {"equation": "O–H* + Ru(EtCp)₂ → O–Ru(EtCp)* + EtCpH", "sort": "exchange of its EtCp with the face's O–H", "lengths_at_its_top_Å": {"O–H, parting": 1.28, "H–C, forming": 1.36, "Ru–O, forming": 2.21}, "barrier_eV": {"r²SCAN+rVV10": 2.45, "rev-vdW-DF2": 2.53, "optB88-vdW": 2.4, "HSE06-D3(BJ)": 2.84, "ωB97M-V": 2.74, "spread": "0.44 eV (18%)"}, "top_eV": {"r²SCAN+rVV10": 1.69, "rev-vdW-DF2": 1.85, "optB88-vdW": 1.37, "HSE06-D3(BJ)": 2.0, "ωB97M-V": 1.85, "spread": "0.63 eV (37%)"}, "reaction_energy_with_the_by_product_in_the_gas_eV": {"r²SCAN+rVV10": 2.05, "rev-vdW-DF2": 2.07, "optB88-vdW": 1.74, "HSE06-D3(BJ)": 2.12, "ωB97M-V": 2.04, "spread": "0.38 eV (19%)"}, "desorption_barrier_of_the_by_product_eV": {"r²SCAN+rVV10": 1.43, "rev-vdW-DF2": 1.27, "optB88-vdW": 1.45, "HSE06-D3(BJ)": 1.13, "ωB97M-V": 1.32, "spread": "0.32 eV (22%)"}, "vibrations": "estimated", "log10_prefactor_per_second_at_250_C": 12.6}, "log10_rate_of_the_fastest_reaction_per_site_per_second": {"r²SCAN+rVV10": [-21.4, -17.7, -15.1], "rev-vdW-DF2": [-23.3, -19.2, -16.4], "optB88-vdW": [-17.6, -14.6, -12.5], "HSE06-D3(BJ)": [-25.1, -20.6, -17.6], "ωB97M-V": [-23.3, -19.2, -16.4], "spread": [7.5, 6.0, 5.1]}}}, "comparison": {"about": "These are calculated steps on ideal slabs, and no forecast of whether or where a film grows, even where the methods agree. A rule that we built on such steps called 22 of 50 published cases of selective deposition rightly (44%), where always saying “no selectivity” gets 25. What follows comes from the same states as the rates above. The precursor's uptake is how often an empty site gains it for at least a second. Where the bound molecule stays that long, every collision is assumed to count, less any that a calculated saddle before that state turns back. Otherwise it's the collisions times the chance of its likeliest reaction that leaves its central atom there. It has a range where a product can fall back or carry that atom off, or where the whole molecule, if it ignored its neighbours, would fill most sites but leaves within a second, as the further step that uses that state up takes a second or no time. Where r²SCAN+rVV10 has a by-product leave within that second, its calculated exit is the further step, and gives no range. By our own criterion the inhibitor stays where a lone molecule takes the layer's form within 100 s at 100 Pa, and then can't return to the gas within a second. A form that loses an H to a metal, or an acidic one to a bare metallic nitride's N or a metal's adsorbed O (whose hop to the metal is assumed), stays instead unless it's over 0.2 eV uphill in free energy, with that H adsorbed or gone as H₂ at 0.1 Pa, and always where we lack the H's energy. The layer is then taken to be complete, unless heat removes one of its molecules, or takes one over the top of a scission on a metal (other than a β hydrogen's), within a second, which may only thin it, and the precursor then has no rate. Nor has it where a form that wouldn't last crosses such a top, or loses one of two fragments other than H, sooner than it returns to the gas. Otherwise, where no form stays the surface is taken to be clean, though a few molecules may still break there, and where only another form does, whose layer wasn't calculated, the precursor has no rate. A layer is full by our own cut-off on what a further molecule gains, and a missing molecule's site is as it was before the inhibitor came. Further bonds, cross-links and reactions of a molecule's leftover ligands are left out, and only a few sorts of loss were searched. A form that has given off a by-product is assumed not to return, though on a hydroxylated oxide it might, by taking a neighbouring OH's proton.", "the_inhibitor's_fate": {"Ru(0001)": {"note": "These leave out a possible way of decomposing, which wasn't searched.", "r²SCAN+rVV10": ["thins or decomposes", "thins or decomposes", "thins or decomposes"], "rev-vdW-DF2": ["thins or decomposes", "thins or decomposes", "thins or decomposes"], "optB88-vdW": ["thins or decomposes", "thins or decomposes", "thins or decomposes"]}, "SiO₂": {"r²SCAN+rVV10": ["stays", "stays", "is thinned by heat"], "rev-vdW-DF2": ["stays", "stays", "is thinned by heat"], "optB88-vdW": ["stays", "stays", "is thinned by heat"], "HSE06-D3(BJ)": ["stays", "stays", "is thinned by heat"], "ωB97M-V": ["stays", "stays", "is thinned by heat"]}}, "at_250_C": {"the inhibitor": "By r²SCAN+rVV10, on Ru(0001) the inhibitor thins or decomposes, and on SiO₂ it stays. On Ru(0001) heat breaks up a better-held molecule of the layer in very roughly 10^-11 s (C₅H₁₄NSi* → CH₂* + C₄H₁₂NSi*, -0.7 eV), though its fragments may rejoin. What that leaves can differ from the calculated gap. On Ru(0001) H₂ removes a better-held molecule of the layer in about 10^-3 s (C₅H₁₄NSi* + H₂ → SiMe₃(NMe₂) + H*, +0.6 eV), which may only thin it, as it's crowded. What that leaves can differ from the calculated gap. On SiO₂ the inhibitor's own barrier is rough, as its top is no saddle. On SiO₂ heat removes a better-held molecule of the layer in very roughly 10^1 s (C₃H₉OSi* + H* → C₃H₁₀OSi, +2.2 eV), but that uses up the acidic H, and so only thins it. What that leaves can differ from the calculated gap. On SiO₂ one more molecule would still lower the free energy, by about 0.5 eV. On SiO₂ our full layer is denser than most measured trimethylsilyl layers on silica, so a real one may block far less."}}}